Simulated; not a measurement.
{"formula": "C8H12N2O3", "space_group": "P2_1", "property": "band gap", "method": {"name": "HSE06, without phonons or spin–orbit coupling, but for the values that name the coupling", "program": "dft", "known_error": "In our tests on crystals of molecules or rare-gas atoms, HSE06's gap was 2 to 4.6 eV narrower than our G₀W₀'s and 3.8 narrower than one measured band gap, though 0.3 above one edge of absorption."}, "notes": ["Coordinates of k are in the reciprocal axes of the conventional cell."], "structure": {"cell": {"a": 5.102, "b": 9.694, "c": 8.472, "beta": 106.63}, "sites": [["C", "2a", 0.0081, 0, 0.4529], ["C", "2a", 0.0689, 0.0732, 0.3069], ["C", "2a", 0.1112, 0.825, 0.2797], ["C", "2a", 0.1514, 0.8607, 0.4604], ["C", "2a", 0.2008, 0.9824, 0.0708], ["C", "2a", 0.2674, 0.8529, 0.9883], ["C", "2a", 0.322, 0.7271, 0.2491], ["C", "2a", 0.4562, 0.8849, 0.8842], ["H", "2a", 0.0894, 0.2765, 0.7731], ["H", "2a", 0.0624, 0.7846, 0.524], ["H", "2a", 0.1067, 0.6349, 0.7599], ["H", "2a", 0.0913, 0.0587, 0.5663], ["H", "2a", 0.0703, 0.8139, 0.9098], ["H", "2a", 0.2506, 0.1388, 0.3446], ["H", "2a", 0.3343, 0.5412, 0.501], ["H", "2a", 0.3696, 0.8707, 0.5222], ["H", "2a", 0.3632, 0.9595, 0.789], ["H", "2a", 0.3522, 0.4288, 0.0393], ["H", "2a", 0.4777, 0.18, 0.9197], ["H", "2a", 0.5037, 0.7911, 0.8269], ["O", "2a", 0.2161, 0.0993, 0.015], ["O", "2a", 0.2777, 0.4804, 0.5775], ["O", "2a", 0.4198, 0.6329, 0.3468], ["N", "2a", 0.1168, 0.9606, 0.2037], ["N", "2a", 0.391, 0.748, 0.1106]], "relaxed_in": "r²SCAN+rVV10", "starting_structure": "a measured one from the Crystallography Open Database"}, "values": {"band_gap_eV": 6.1, "gap_type": "indirect", "valence_top_at": "zone-boundary point k = (0, 0, 0.5)", "conduction_bottom_at": "zone-boundary point k = (0.5, 0, −0.5)", "least_direct_gap_eV": 6.15, "least_direct_gap_at": "zone-boundary point k = (0, 0, 0.5)", "band_gap_with_spin_orbit_eV": 6.1}, "ground_state": {"method": "r²SCAN+rVV10", "program": "dft", "energy_above_hull_meV_per_atom": 151, "band_gap_eV": 4.94, "magnetic_order": "none"}, "notes_on_the_results": {"notes": ["Spin–orbit coupling doesn't change the gap in r²SCAN on this structure, and so is taken not to change HSE06's.", "The remaining notes are on the crystal's structure and ground state.", "Its volume ends 7% smaller than in the measured structure from which it began. The calculation leaves out thermal and zero-point expansion."]}, "run_times": {"this_property": ["HSE06 single point with band energies (50 atoms, 12 k-points, bands at 7 k-points): 42 s on 16 vCPUs (Intel Xeon).", "r²SCAN single point (50 atoms, 24 k-points): 25 s on 4 vCPUs (Intel Xeon).", "r²SCAN single point (50 atoms, 108 k-points): 27 s on 16 vCPUs (Intel Xeon).", "r²SCAN single point with band energies, 3 runs (50 atoms, 24 k-points): from 6 s (bands at 21 k-points) to 31 s (bands at 77 k-points) on 16 vCPUs, summing to 57 s.", "r²SCAN+SOC single point with band energies (50 atoms, 24 k-points, with a search for the band edges over many further k-points): 48 s on 16 vCPUs (AMD EPYC).", "Together these used 48 vCPU-minutes.", "Of these, the runs added for a study of the band edges with spin–orbit coupling (methods run: r²SCAN, r²SCAN+SOC) used 37 vCPU-minutes.", "A calculation may also rest on runs that weren't added for it."]}}